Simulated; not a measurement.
{"formula": "ScFe2Si2", "space_group": "Pbcm", "property": "phonon spectrum", "method": {"name": "harmonic phonons by finite displacements in r²SCAN", "program": "The DFT code for the forces and phonopy 4.13 for the interpolation, with our own scripts for the force constants and sums", "known_error": "In our tests of r²SCAN on magnetic insulators, mostly with a U, the highest optical frequency at Γ, without any longitudinal shift, was typically 1% from the measured one and at worst 35% (17 crystals), and the entropy, which lacks the spins' part, up to 22% too low (4)."}, "notes": ["The force constants are from frozen waves at 9 distinct wavevectors, on a superlattice that is at least 17 Å across.", "The k-mesh stands for a supercell 40 Å across, and not the 48 or more that we aim at in a metal, to keep within our limits on one calculation's memory and time.", "The sums over the modes are given whether or not the crystal survives to each temperature, and leave out anharmonicity, thermal expansion and the spins' part.", "An instability between the calculated wavevectors could be missed, as could a weak one to a uniform strain.", "The Debye temperature is that of a Debye spectrum with the same mean frequency, and can lie far from the usual one, which rests on the sound waves.", "The dispersion's lines are in the reciprocal axes of the conventional cell, and run from Γ up to the wave that doubles the primitive cell. A point with * is interpolated, which is least sure for the lowest branches, and can make a real mode imaginary. Without the LO–TO splitting, its longitudinal modes may be too low at ζ = 0, and any interpolated point is less sure.", "Wavevectors q are in the reciprocal axes of the conventional cell.", "The remaining notes are on the crystal's structure and ground state.", "r²SCAN can choose the wrong magnetic order, or give one to a crystal that really has none."], "caution": "Some of these results are doubtful; see the notes after them.", "structure": {"cell": {"a": 7.457, "b": 7.073, "c": 4.99}, "sites": [["Sc", "4d", 0.2458, 0.0954, 0.25], ["Fe", "4c", 0.6154, 0.25, 0], ["Fe", "4d", 0.114, 0.4883, 0.25], ["Si", "4c", 0.9501, 0.25, 0], ["Si", "4d", 0.4148, 0.4498, 0.25]], "relaxed_in": "r²SCAN", "starting_structure": "a measured one from the Crystallography Open Database"}, "values": {"has_imaginary_modes": false, "highest_frequency_cm-1": 507, "optical_frequencies_at_gamma_cm-1": [139, 140, 151, 152, 155, 161, 175, 175, 179, 196, 197, 203, 206, 209, 210, 214, 217, 229, 232, 234, 234, 239, 239, 247, 247, 247, 249, 253, 267, 269, 274, 274, 274, 281, 284, 294, 296, 319, 322, 332, 336, 339, 350, 351, 361, 364, 365, 365, 383, 405, 425, 426, 431, 432, 440, 482, 494], "frequencies_at_zone_boundary_cm-1": {"q = (1/2, 0, 0)": [75, 90, 94, 97, 154, 154, 158, 166, 168, 181, 183, 185, 185, 195, 198, 202, 204, 204, 205, 209, 210, 211, 228, 229, 230, 240, 243, 252, 255, 256, 259, 259, 273, 274, 276, 277, 287, 288, 298, 301, 319, 332, 335, 337, 337, 350, 355, 360, 365, 368, 380, 393, 405, 425, 429, 430, 433, 442, 483, 494], "q = (0, 1/2, 0)": [101, 101, 106, 106, 146, 146, 164, 164, 167, 167, 177, 177, 190, 190, 200, 200, 207, 207, 215, 215, 221, 221, 237, 237, 238, 238, 241, 241, 253, 253, 253, 253, 266, 266, 277, 277, 284, 284, 286, 286, 323, 323, 332, 332, 338, 338, 358, 358, 362, 362, 392, 392, 416, 416, 431, 431, 437, 437, 507, 507], "q = (1/2, 1/2, 0)": [114, 114, 128, 128, 136, 136, 144, 144, 185, 185, 186, 186, 199, 199, 199, 199, 204, 204, 207, 207, 214, 214, 230, 230, 235, 235, 244, 244, 251, 251, 256, 256, 259, 259, 272, 272, 281, 281, 294, 294, 322, 322, 337, 337, 339, 339, 352, 352, 370, 370, 396, 396, 416, 416, 432, 432, 433, 433, 505, 505], "q = (0, 0, 1/2)": [127, 127, 140, 140, 166, 166, 174, 174, 191, 191, 198, 198, 209, 209, 212, 212, 219, 219, 221, 221, 228, 228, 229, 229, 236, 236, 239, 239, 252, 252, 260, 260, 267, 267, 284, 284, 303, 303, 304, 304, 318, 318, 325, 325, 325, 325, 341, 341, 353, 353, 355, 355, 426, 426, 434, 434, 455, 455, 458, 458], "q = (0, 1/2, 1/2)": [146, 146, 146, 146, 169, 169, 169, 169, 190, 190, 190, 190, 206, 206, 206, 206, 217, 217, 217, 217, 233, 233, 233, 233, 243, 243, 243, 243, 249, 249, 249, 249, 275, 275, 275, 275, 301, 301, 301, 301, 322, 322, 322, 322, 338, 338, 338, 338, 357, 357, 357, 357, 429, 429, 429, 429, 453, 453, 453, 453], "q = (1/2, 0, 1/2)": [150, 150, 156, 156, 170, 170, 170, 170, 188, 188, 192, 192, 204, 204, 211, 211, 217, 217, 222, 222, 223, 223, 230, 230, 238, 238, 240, 240, 248, 248, 252, 252, 257, 257, 282, 282, 301, 301, 308, 308, 318, 318, 326, 326, 328, 328, 346, 346, 356, 356, 357, 357, 427, 427, 433, 433, 453, 453, 460, 460], "q = (1/2, 1/2, 1/2)": [162, 162, 162, 162, 176, 176, 176, 176, 186, 186, 186, 186, 197, 197, 197, 197, 214, 214, 214, 214, 227, 227, 227, 227, 241, 241, 241, 241, 254, 254, 254, 254, 273, 273, 273, 273, 303, 303, 303, 303, 321, 321, 321, 321, 339, 339, 339, 339, 361, 361, 361, 361, 429, 429, 429, 429, 452, 452, 452, 452]}, "dispersion_cm-1": {"(ζ, 0, 0)": {"ζ = 0": [0, 0, 0, 139, 139, 151, 152, 155, 161, 175, 175, 179, 196, 197, 203, 206, 209, 210, 214, 217, 229, 232, 234, 234, 239, 239, 247, 247, 247, 249, 253, 267, 269, 274, 274, 274, 281, 284, 294, 296, 319, 322, 332, 336, 339, 350, 351, 361, 364, 365, 365, 383, 405, 425, 426, 431, 432, 440, 482, 494], "ζ = 1/4*": [42, 52, 85, 117, 126, 154, 154, 165, 169, 179, 180, 181, 197, 198, 200, 202, 206, 206, 210, 216, 222, 224, 229, 231, 234, 239, 244, 248, 251, 253, 257, 262, 273, 275, 277, 281, 282, 285, 296, 299, 320, 325, 334, 336, 338, 350, 353, 360, 364, 364, 380, 381, 405, 425, 430, 430, 431, 441, 483, 494], "ζ = 1/2": [75, 90, 94, 97, 154, 154, 158, 166, 168, 181, 183, 185, 185, 195, 198, 202, 204, 204, 205, 209, 210, 211, 228, 229, 230, 240, 243, 252, 255, 256, 259, 259, 273, 274, 276, 277, 287, 288, 298, 301, 319, 332, 335, 337, 337, 350, 355, 360, 365, 368, 380, 393, 405, 425, 429, 430, 433, 442, 483, 494]}, "(0, ζ, 0)": {"ζ = 0": [0, 0, 0, 139, 139, 151, 152, 155, 161, 175, 175, 179, 196, 197, 203, 206, 209, 210, 214, 217, 229, 232, 234, 234, 239, 239, 247, 247, 247, 249, 253, 267, 269, 274, 274, 274, 281, 284, 294, 296, 319, 322, 332, 336, 339, 350, 351, 361, 364, 365, 365, 383, 405, 425, 426, 431, 432, 440, 482, 494], "ζ = 1/4*": [53, 57, 91, 138, 141, 145, 151, 155, 166, 166, 177, 178, 187, 196, 198, 210, 210, 214, 216, 221, 225, 231, 235, 237, 240, 240, 243, 244, 246, 250, 253, 255, 266, 272, 273, 278, 282, 285, 291, 292, 321, 324, 328, 336, 339, 346, 354, 354, 361, 364, 378, 392, 409, 423, 428, 432, 433, 438, 493, 502], "ζ = 1/2": [101, 101, 106, 106, 146, 146, 164, 164, 167, 167, 177, 177, 190, 190, 200, 200, 207, 207, 215, 215, 221, 221, 237, 237, 238, 238, 241, 241, 253, 253, 253, 253, 266, 266, 277, 277, 284, 284, 286, 286, 323, 323, 332, 332, 338, 338, 358, 358, 362, 362, 392, 392, 416, 416, 431, 431, 437, 437, 507, 507]}, "(0, 0, ζ)": {"ζ = 0": [0, 0, 0, 139, 139, 151, 152, 155, 161, 175, 175, 179, 196, 197, 203, 206, 209, 210, 214, 217, 229, 232, 234, 234, 239, 239, 247, 247, 247, 249, 253, 267, 269, 274, 274, 274, 281, 284, 294, 296, 319, 322, 332, 336, 339, 350, 351, 361, 364, 365, 365, 383, 405, 425, 426, 431, 432, 440, 482, 494], "ζ = 1/4*": [64, 75, 123, 154, 160, 163, 169, 171, 177, 179, 181, 186, 189, 194, 198, 201, 208, 223, 223, 223, 232, 233, 234, 234, 238, 239, 240, 246, 255, 256, 261, 265, 270, 271, 274, 276, 280, 292, 302, 307, 308, 321, 322, 323, 325, 350, 351, 351, 355, 356, 361, 376, 423, 424, 429, 434, 437, 438, 475, 481], "ζ = 1/2": [127, 127, 140, 140, 166, 166, 174, 174, 191, 191, 198, 198, 209, 209, 212, 212, 219, 219, 221, 221, 228, 228, 229, 229, 236, 236, 239, 239, 252, 252, 260, 260, 267, 267, 284, 284, 303, 303, 304, 304, 318, 318, 325, 325, 325, 325, 341, 341, 353, 353, 355, 355, 426, 426, 434, 434, 455, 455, 458, 458]}}, "density_of_states": {"bin_width_cm-1": 40, "percent_of_modes": [0, 1, 2, 6, 15, 20, 16, 9, 13, 4, 9, 3, 2]}, "mean_frequency_cm-1": 273, "mean_frequency_by_element_cm-1": {"Sc": 239, "Fe": 235, "Si": 328}, "debye_temperature_of_the_mean_frequency_K": 524, "widest_gap_cm-1": 8, "branch_groups": [{"branches": 52, "range_cm-1": [0, 397], "kinetic_energy_percent": {"Fe": 44, "Si": 33, "Sc": 22}}, {"branches": 8, "range_cm-1": [405, 507], "kinetic_energy_percent": {"Si": 83, "Fe": 13}}], "zero_point_energy_meV_per_atom": 50.8, "vibrational_free_energy_meV_per_atom": {"50 K": 51, "100 K": 50, "200 K": 40, "298 K": 22, "600 K": -73, "1000 K": -256}, "vibrational_entropy_J_per_K_mol_atoms": {"50 K": 0.6, "100 K": 4.0, "200 K": 13.6, "298 K": 21.5, "600 K": 37.6, "1000 K": 50.0}, "isochoric_heat_capacity_J_per_K_mol_atoms": {"50 K": 1.9, "100 K": 9.1, "200 K": 18.1, "298 K": 21.4, "600 K": 24.0, "1000 K": 24.6}, "isochoric_specific_heat_at_298_K_J_per_g_K": 0.503, "mean_on_site_force_constant_N_per_m": {"Sc": 166, "Fe": 198, "Si": 194}, "rms_displacement_along_one_axis_at_298_K_Å": {"Sc": 0.065, "Fe": 0.06, "Si": 0.065}, "rms_displacement_along_one_axis_at_0_K_Å": {"Sc": 0.042, "Fe": 0.038, "Si": 0.046}, "rms_displacement_by_axis_at_298_K_Å": {"Sc": {"a": 0.063, "b": 0.069, "c": 0.063}, "Fe": {"a": 0.061, "b": 0.057, "c": 0.06}, "Si": {"a": 0.064, "b": 0.063, "c": 0.068}}}, "ground_state": {"method": "r²SCAN", "program": "dft", "energy_above_hull_meV_per_atom": 0, "magnetic_order": "antiferromagnetic"}, "notes_on_the_results": {"notes": ["Those differ slightly, which adds to the error of any difference between the runs, and can by itself fail a check.", "With so small a gap the electrons are smeared by 0.15 eV, as a metal's are, which can put some of them across it.", "The band gap in r²SCAN is too small for Born charges, so the LO–TO splitting is left out near Γ, and the top of each band of modes may be too low. So may the highest frequency, and any gap between the bands may be too wide or not be real.", "The zone's boundary is listed only where a wave doubles the cell. The softest mode there has 41% of its kinetic energy on Fe, 33% on Si and 25% on Sc, and moves the atoms mostly along c. Si moves furthest.", "The forces are those of its calculated antiferromagnetic order at 0 K.", "The remaining notes are on the crystal's structure and ground state.", "Calculated moments can open a gap as narrow as this crystal's in one that is really a metal, as r²SCAN's do in TaSe₂, though a real gap may also be wider."]}, "run_times": {"this_property": ["r²SCAN single point, 97 runs (spin-polarised): from 53 s (20 atoms, 256 k-points) to 23 min (80 atoms, 64 k-points) on 16 vCPUs, summing to 10 h.", "r²SCAN single point, 14 runs (80 atoms, 64 k-points, spin-polarised): 2.6 to 3.6 h each on 16 vCPUs, summing to 43 h.", "phonopy, phonon spectrum and thermal properties from given force constants (20 atoms): 2 s on 4 vCPUs (AMD EPYC).", "phonopy, phonon density of states from given force constants (20 atoms): 2 s on 4 vCPUs (AMD EPYC).", "phonopy, phonon dispersion from given force constants (20 atoms): 2 s on 4 vCPUs (AMD EPYC).", "Together these used 846 vCPU-hours."]}}